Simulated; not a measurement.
{"formula": "Hf2IrGe", "space_group": "P2_1/m", "property": "relaxed structure and formation energy", "method": {"name": "r²SCAN", "program": "dft", "known_error": "On alloys and other crystals with few anions or none in our tests, it missed measured formation enthalpies by 0.05 eV per atom and volumes by 1.5% on average. Its competing phases and elements may have used any of our builds. Put on one zero, their energies agreed within 0.13 meV per atom in nine of ten, but about one magnetic run in fifty ended in another state."}, "notes": ["A learned potential took the relaxation's first steps, and DFT finished it. No distortion of lower symmetry was looked for, except any that an order of spins or orbitals brings, so the crystal may be unstable against one.", "The values with spin–orbit coupling rest on a further run, with no atom moved. All the others leave it out.", "The hull is built from a list of measured and predicted phases of these elements, in the same method. Most of those were relaxed by a learned potential and then loosely by DFT, which in a few left the potential's cell as it was.", "In our tests the cohesive energies of 22 transition metals missed by 0.4 eV per atom on average, and a compound carries its elements' errors in proportion.", "The states at the Fermi level are averaged over about 0.1 eV.", "A label such as Hf1 counts that element's sites, in the structure's order.", "The formation energy is relative to hcp Hf, fcc Ir and diamond Ge."], "values": {"formation_energy_eV_per_atom": -0.879, "energy_above_hull_meV_per_atom": 24, "cohesive_energy_eV_per_atom": 6.81, "band_gap_eV": 0.0, "states_at_fermi_level_per_eV_per_atom": 0.66, "unenhanced_sommerfeld_coefficient_mJ_per_K2_per_mol_of_atoms": 1.55, "density_g_per_cm3": 13.77, "volume_Å3_per_atom": 18.75, "magnetic_order": "none", "formation_energy_with_spin_orbit_eV_per_atom": -0.887, "band_gap_with_spin_orbit_eV": 0.0, "states_at_fermi_level_with_spin_orbit_per_eV_per_atom": 0.63, "dimensions_of_bonding": 3, "is_polar": false, "nearest_neighbours_Å": {"Ir–Ge": 2.63, "Hf–Ir": 2.7}, "neighbours": {"Hf1": "3 Ir (2 at 2.70 and 1 at 2.92 Å), 4 Ge (1 at 2.73, 2 at 2.89 and 1 at 2.90 Å) and 7 Hf at 3.37 to 3.77 Å", "Hf2": "4 Ir (1 at 2.71, 2 at 2.76 and 1 at 3.07 Å), 3 Ge (2 at 2.87 and 1 at 2.95 Å) and 7 Hf at 3.31 to 3.59 Å", "Ir": "2 Ge at 2.63 Å and 7 Hf at 2.70 to 3.07 Å", "Ge": "2 Ir at 2.63 Å and 7 Hf at 2.73 to 2.95 Å"}, "shortest_distances_of_other_pairs_Å": {"Ir–Ir": 3.98, "Ge–Ge": 3.98}, "lowest_mixture_of_other_formulas": [{"formula": "Hf5Ge4", "space_group": "Pnma", "share_of_atoms": 0.45, "formation_energy_eV_per_atom": -0.763, "structure_is_from": "the Materials Project"}, {"formula": "HfIr", "space_group": "Cmcm", "share_of_atoms": 0.4, "formation_energy_eV_per_atom": -1.053, "structure_is_by_analogy": true}, {"formula": "HfIrGe", "space_group": "Pnma", "share_of_atoms": 0.15, "formation_energy_eV_per_atom": -0.895, "structure_is_from": "the Materials Project"}], "energy_above_that_mixture_meV_per_atom": 20}, "structure": {"cell": {"a": 5.373, "b": 3.982, "c": 7.472, "beta": 110.23}, "sites": [["Hf", "2e", 0.1831, 0.25, 0.4125], ["Hf", "2e", 0.7372, 0.25, 0.9391], ["Ir", "2e", 0.1287, 0.25, 0.7887], ["Ge", "2e", 0.6097, 0.25, 0.2934]], "relaxed_in": "r²SCAN", "before_relaxation": {"source": "a calculated one from the Alexandria database", "space_group": "P2_1/m", "cell": {"a": 5.414, "b": 4.037, "c": 7.429, "beta": 111.34}, "sites": [["Hf", "2e", 0.1858, 0.25, 0.4128], ["Hf", "2e", 0.737, 0.25, 0.9365], ["Ir", "2e", 0.1305, 0.25, 0.791], ["Ge", "2e", 0.6095, 0.25, 0.2927]]}}, "notes_on_the_results": {"notes": ["The crystal lies 24 meV per atom above another structure of this formula, one from our own calculations in space group Pmmn. That structure has a formation energy of −0.903 eV per atom and 18.4 Å³ per atom, and is listed with 8 atoms in its primitive cell. On its own mesh of k-points, that structure's gap is zero in r²SCAN.", "The relaxed crystal is itself among the listed phases, one from Alexandria.", "No lower state came from starting with parallel or opposed spins."]}, "run_times": {"relaxation_and_ground_state": ["The learned potential PET-MAD, first guess at the structure, which DFT may not use (8 atoms): 9 s on 4 vCPUs (AMD EPYC).", "r²SCAN single point, 12 runs: from 9 s (8 atoms, 72 k-points, spin-polarised) to 68 s (8 atoms, 240 k-points, spin-polarised, light settings) on 4 vCPUs, summing to 7.3 min.", "r²SCAN relaxation (8 atoms, 270 k-points, 6 steps): 31 s on 4 vCPUs (AMD EPYC 9R45).", "r²SCAN relaxation (8 atoms, 616 k-points, 5 steps): 25 s on 16 vCPUs (AMD EPYC).", "r²SCAN single point with band energies (8 atoms, 288 k-points, bands at 416 k-points): 33 s on 4 vCPUs (Intel Xeon 6975P-C).", "r²SCAN single point with density of states (8 atoms, 120 k-points, 960-point k-mesh for the density of states): 34 s on 4 vCPUs (Intel Xeon Platinum 8488C).", "r²SCAN+SOC single point with density of states (8 atoms, 120 k-points, 960-point k-mesh for the density of states): 95 s on 4 vCPUs (Intel Xeon 6975P-C).", "Together these used 49 vCPU-minutes."]}}